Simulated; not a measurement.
{"material": "amorphous Ta₄₀Zr₄₀Ge₂₀ oxide", "nominal_atomic_percent": {"Ge": 6.25, "O": 68.75, "Ta": 12.5, "Zr": 12.5}, "how_its_cells_were_made": "The learned potential PET-MAD-S 1.6 cooled 6 melts of about 96 atoms (starting temperature 3900 to 4500 K) at 85 to 98 K/ps, with its pressure corrected to DFT's, to 45% of their starting temperature, and then to 300 K in a few ps. VASP, in r²SCAN+rVV10 without spin, then relaxed each glass's atoms and volume at 0 K. Springs kept the hot anions from pairing. So fast a quench leaves more disorder than a real glass has, and the composition may really crystallise or unmix.", "cell": "Number 4 of 6. One cell's values scatter about the glass's.", "atoms_in_the_cell": {"Ge": 6, "O": 66, "Ta": 12, "Zr": 12}, "structure": {"method": "A learned potential's quench, last relaxed in r²SCAN+rVV10 by our DFT code.", "cubic_cell_side_angstrom": 10.798, "positions_angstrom": {"Ge": [[1.35, 7.0, 10.48], [9.26, 1.0, 4.76], [6.43, 4.26, 5.94], [2.46, 8.51, 6.66], [3.86, 1.12, 0.83], [9.72, 2.79, 10.41]], "O": [[10.64, 10.42, 1.18], [1.29, 7.63, 7.7], [0.89, 9.05, 5.68], [1.47, 1.66, 8.33], [6.4, 2.92, 2.24], [9.8, 1.17, 9.79], [1.75, 6.06, 3.43], [2.94, 4.27, 0.81], [6.96, 8.08, 4.18], [6.89, 6.83, 9.08], [7.42, 5.4, 6.82], [4.15, 10.56, 10.0], [7.88, 0.11, 2.06], [2.5, 3.85, 3.79], [8.03, 9.41, 9.93], [8.49, 2.73, 0.93], [5.54, 8.56, 10.45], [7.05, 4.73, 4.31], [5.55, 0.65, 7.8], [8.57, 5.96, 10.64], [6.81, 9.1, 7.28], [0.09, 6.64, 5.64], [6.69, 4.12, 9.0], [5.1, 2.45, 0.15], [3.8, 2.22, 2.27], [2.35, 5.33, 6.57], [2.81, 7.82, 0.15], [2.78, 10.15, 7.3], [9.69, 6.53, 7.88], [9.21, 3.89, 9.16], [10.65, 4.16, 6.18], [9.96, 1.28, 6.33], [0.46, 3.35, 0.28], [10.62, 7.89, 10.64], [4.71, 4.29, 5.85], [2.78, 7.58, 5.12], [9.98, 9.57, 8.04], [10.17, 10.67, 3.75], [6.7, 2.63, 6.59], [5.21, 6.63, 5.07], [5.33, 7.6, 2.04], [10.01, 7.7, 3.18], [5.33, 0.16, 1.43], [4.68, 1.73, 4.78], [9.05, 8.76, 5.4], [7.69, 0.2, 4.82], [10.02, 4.76, 2.45], [5.06, 9.81, 5.23], [1.5, 8.91, 2.86], [2.57, 1.65, 10.52], [1.18, 1.96, 2.65], [1.61, 5.73, 9.3], [0.75, 3.86, 8.29], [9.02, 2.52, 3.99], [4.2, 8.04, 7.2], [1.29, 9.9, 9.69], [7.6, 5.86, 2.22], [4.71, 5.16, 3.03], [2.33, 0.21, 4.1], [0.86, 6.0, 1.06], [2.79, 10.57, 1.46], [6.89, 1.02, 10.02], [3.85, 3.2, 8.67], [1.95, 2.3, 5.74], [5.62, 5.28, 0.48], [8.17, 8.18, 1.53]], "Ta": [[2.49, 0.18, 8.98], [5.64, 8.31, 6.06], [0.51, 2.53, 6.83], [6.2, 6.5, 3.38], [4.75, 4.02, 1.47], [0.7, 5.61, 7.35], [0.98, 7.62, 4.12], [1.05, 0.0, 2.51], [6.9, 1.33, 1.13], [2.95, 1.93, 4.09], [8.07, 5.42, 8.66], [10.15, 8.27, 6.76]], "Zr": [[5.68, 2.51, 8.81], [9.95, 9.97, 10.05], [8.25, 3.85, 2.81], [1.22, 4.22, 2.17], [6.33, 9.92, 9.14], [8.53, 9.19, 3.32], [6.81, 7.04, 0.27], [4.11, 8.98, 0.96], [9.68, 6.65, 1.39], [3.38, 5.46, 4.89], [2.18, 3.52, 9.69], [6.0, 0.77, 5.84]]}}, "density": {"method": "The volume that VASP's r²SCAN+rVV10 gave after the learned potential's quench.", "known_error": "It was 4% from the measured density (root mean square) in 45 oxide glasses and dense films.", "g_per_cm3": 6.28}, "thermal_conductivity": {"method": "Calculated by the harmonic theory of Allen and Feldman, in r²SCAN+rVV10 without spin, by our plane-wave PAW DFT code. That relaxed the cell's atoms again at its volume, to 0.003 eV/Å, and found its force constants by perturbation theory, at 500 eV and Γ. They were interpolated to 4×4×4 wavevectors, with the long-ranged forces of the Born charges. A mode's diffusivity sums its couplings to the others by the heat flux, and we gave that sum's delta function a Gaussian's standard deviation of 1.2 meV, which is four spacings of the lower half of the modes. The modes have Bose–Einstein statistics, and the structure is frozen at every temperature. Anharmonicity, the long free paths of sound waves, any electrons' heat and a film's interfaces are left out.", "known_error": "It usually reads low, and it failed its check on films. For about 55 bulk oxide glasses at room temperature, it gave a median 0.8 of the measured value, and 0.65 to 1.1 for eight in ten. About a quarter of those were measured as diffusivities, which we multiplied by our own heat capacities. For 19 oxide and nitride films the median was 0.8 too, but that range was 0.5 to 1.6, and it predicted the changes between one laboratory's films no better than assuming none. In–Zn and In–Ga–Zn oxides read 0.45 to 0.75, and no oxide of Hf or Zr could be checked. Other temperatures are nearly unchecked, and the cold values can be much lower still, as Si₃N₄'s was at 100 K.", "at_300_k_w_per_m_k": 0.802, "along_x_y_and_z_at_300_k_w_per_m_k": [0.814, 0.824, 0.768], "by_temperature_w_per_m_k": {"100 K": 0.408, "150 K": 0.559, "200 K": 0.667, "250 K": 0.745, "300 K": 0.802, "400 K": 0.875, "500 K": 0.918, "600 K": 0.944}}, "dielectric_response": {"method": "Perturbation theory in r²SCAN+rVV10 by our DFT code, on a shifted 2×2×2 mesh, with the ions' part from the harmonic modes at Γ. One soft mode can dominate that part in a cell.", "known_error": "These weren't themselves checked against measurements. In 356 oxide cells both constants were a median 2% above those of a method in VASP, whose static constant erred by about 25% against measured oxides. That one was 1.6 to 1.8 times too high for five of nine films with much La or Zr, and only 0.4 to 0.6 of the four highest measured constants, those of Nb₂O₅, SrTa₂O₆, LaLuO₃ and a bismuth borate.", "electronic_dielectric_constant": 4.21, "static_dielectric_constant": 16.5, "mean_born_charges_e": {"Ge": 3.9, "O": -2.39, "Ta": 5.82, "Zr": 5.36}}, "run_times": ["r²SCAN+rVV10 relaxation, perturbation theory with a field and Allen–Feldman sums in our DFT code (96 atoms): 562 s on 16 vCPUs (AMD EPYC)."]}